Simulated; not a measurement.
{"step": "SiH2I2* → SiH2I* + I*", "covered_by": "I*, 5 in the cell, or 5.1 a nm²", "face": "CsCl-type RuSi(110)", "about": "Part of a network of reactions for the thermal atomic layer deposition of RuSi on itself. The slab was cut from the crystal at rev-vdW-DF2's lattice (a = 2.931 Å), and is 6.3 Å thick, with its lowest 50% of atoms held and Ru and Si outermost. In rev-vdW-DF2 it had the lowest surface energy of 8 endings of 5 low-index faces that aren't polar, each in its smallest cell, at chemical potentials midway between those of the film's equilibria with its two neighbouring solids. In rev-vdW-DF2's tests of this slab with Cl, CO and an adatom, a finer k-mesh than the energies' moved an energy of adsorption by up to 0.03 eV (1.5%), a wider cell (where the site was the same) by 0.02 eV (1.1%), and more held layers by 0.04 eV (2.2%), where the percentages are of those energies' mean size. The film is taken to be this form of the crystal, though it may grow in another, or be amorphous.", "method": "Plane-wave PAW DFT in our DFT code. rev-vdW-DF2 made the structures and vibrations, from starts that learned potentials proposed, and r²SCAN+rVV10, optB88-vdW and RPBE are single points on those structures. optB88-vdW is close kin to rev-vdW-DF2, so their agreement shows little. RPBE has no dispersion, so it binds large fragments too weakly, to the slab and to each other. A star marks what is adsorbed. Energies are electronic, with no zero-point energy unless they say so. PET-MAD ran with D3 dispersion. The slab is Ru32Si32, with its lowest 32 atoms held, in a cell of 0.97 nm² by 25 Å, with a dipole correction. Its k-mesh is 2×2 shifted for structures and 3×3 for energies, which are extrapolated from a Gaussian smearing of 0.2 eV. Each energy had a search for lower electronic states. rev-vdW-DF2's also tested for a magnet, and the other methods have spin only where it found one. In a bond or a structure the slab's atoms are marked (s) and the layer's (l), and z is from the slab's highest atom under the layer alone. Atoms count as bonded within 1.22 times the sum of their covalent radii plus 0.1 Å, and hollows of different stacking aren't told apart. Wavenumbers are with the slab held still, so by the reduced mass the stretch of a bond to one of its atoms is too low, by up to about half where that atom is much the lighter. The layer is held still too, so the stretch of a heavy atom's bond to one of its light atoms can be several times too low. The layer's copies are spectators, and whatever the equation names is added to them. Every structure has that same count, which stay whole on the slab but are arranged anew, and its energy is taken against the layer alone, as its own search arranged it, which needn't be the lowest way. What is added can squeeze the spectators into the rest of a small cell, which can cost more than on a wide face at this coverage. Only a metal atom that is added, bare or in a complex, may bond to spectators, and not if one of its ligands is their like. Any other bond to one counts as another species, and so as another step. Whether such a layer would form, or last at a process's temperature, isn't tested here. Each reactant and product is at its lowest found, in a cell of its own with the whole layer. But SiH2I2* was sought by landing the free molecule, so a lower form may lie behind a barrier. A path may pass through such a form, and the values still count from the given one.", "the_layer_alone_in_rev-vdW-DF2": {"copies_by_their_bonds": {"I to 2 Ru and 1 Si": 3, "I to 1 Ru": 1, "I to 1 Ru and 1 Si": 1}}, "search": "The learned potential PET-MAD began 18 scans and 40 guesses with the bonds half made, tried tops in 32 further arrangements of the spectators, and refined the lowest. DFT tried 2 of its lowest paths, and a lower one may exist. Moves between sites, of the spectators too, are taken to be faster than the step.", "known_errors": ["Against 15 barriers of small molecules on Ru, Rh, Ir and NiAl, derived from measurements (three are those of functionals that match molecular beams, one of them RPBE), the mean absolute error was 0.41 eV (46% of the mean size) in rev-vdW-DF2, 0.50 (55%) in r²SCAN+rVV10, 0.35 (39%) in optB88-vdW and 0.16 (18%) in RPBE. On average rev-vdW-DF2 put the 7 from the gas 0.56 eV (77%) too low, the 5 splittings on the surface 0.29 eV (31%) too low and the 3 recombinations 0.28 eV (22%) too high. In rev-vdW-DF2, 29 differences between them of over 0.2 eV (0.87 on average) were 58% off, and 86% had the right sign. So rev-vdW-DF2 missed our pass mark (0.2 eV and 25%, with differences under 50% off and 85% right in sign). RPBE met it. Trends between faces are barely tested. No measured case had a halogen, a precursor or a large ligand, or was on Mo or a silicide.", "That check is of clean faces. Among spectators only two values were checked, water's binding among O on Ru and CO's barrier to burning among O on Rh (with 0.44 of a layer, against the measured 0.5), and the mean absolute error was 0.18 eV (20% of the mean size) in rev-vdW-DF2, 0.33 (37%) in r²SCAN+rVV10, 0.18 (21%) in optB88-vdW and 0.27 (30%) in RPBE. These are too few for a pass.", "A lower arrangement may exist. A fragment that is no step's reactant has seldom had such a start.", "Of 161 random states and tops on covered faces, a search twice as long from another seed found one lower by over 0.1 eV for 29 (18%), by 1.12 eV at most, and only a higher one for 25. It found one for 1 of the 2 that had none.", "In 14 random cases with no spin in the narrower cells, VASP's r²SCAN+rVV10 gave the saddles' heights over their two ends within 0.008 eV of this program's on average (1.0% of their mean size), and 0.04 eV at worst."], "outcome": "The top is a saddle that was converged on DFT's forces, with a negative curvature along its mode. DFT relaxations from its two sides gave the structures before and after it. Those could stop at 0.05 eV/Å, so either may be a shelf and no true minimum.", "top_above_the_reactants_eV": {"covered": {"rev-vdW-DF2": 0.68, "r²SCAN+rVV10": 0.83, "optB88-vdW": 0.8, "RPBE": 1.11, "range": "0.43 eV, 50% of their mean size (0.15 eV without RPBE)"}}, "top_above_the_free_molecule_eV": {"covered": {"rev-vdW-DF2": 0.15, "r²SCAN+rVV10": 0.25, "optB88-vdW": 0.2, "RPBE": 2.06, "range": "1.91 eV, 287% of their mean size (0.10 eV without RPBE)", "signs": "agree"}}, "top_above_the_products_eV": {"covered": {"rev-vdW-DF2": 1.08, "r²SCAN+rVV10": 1.17, "optB88-vdW": 1.08, "RPBE": 1.15, "range": "0.09 eV, 8% of their mean size (0.09 eV without RPBE)"}}, "reaction_energy_eV": {"covered": {"rev-vdW-DF2": -0.4, "r²SCAN+rVV10": -0.35, "optB88-vdW": -0.28, "RPBE": -0.04, "range": "0.36 eV, 135% of their mean size (0.12 eV without RPBE)", "signs": "agree"}, "clean": {"rev-vdW-DF2": -0.68, "r²SCAN+rVV10": -0.62, "optB88-vdW": -0.76, "RPBE": -0.48}}, "entrance": "PET-MAD pressed the molecule through the layer onto the slab and lifted it off in several ways, and DFT relaxed only the highest point of the lowest one or two, with the height of its centre held and springs that keep its bonds from stretching far, which can raise it. A point whose layer then moved by over 0.8 Å is passed over, so the easiest way in may be lower. It lay 2.5 Å from the slab, and at -0.27 eV against the free molecule in rev-vdW-DF2. So no clear barrier over the gas was seen, but the potential may hide one further in. In rev-vdW-DF2 it takes 0.7 eV/Å to hold it there, so it's on a steep slope, and the top lies elsewhere.", "rates": {"about": "By transition-state theory, at kT/h over the highest in free energy of the top and the two sides, with no tunnelling, diffusion or count of equivalent paths. Where two fragments meet, a constant is per site, and is to be multiplied by both coverages. The adsorbate's atoms vibrate harmonically on a rigid slab, with imaginary modes and those under 50 cm⁻¹ raised to that, which understates the entropy of what is loosely bound. They leave out the layer's own vibrations and the entropy of its arrangements.", "°C": [200, 300, 400], "forward": {"rev-vdW-DF2_zero_point_change_to_the_top_eV": -0.06, "rev-vdW-DF2_prefactor_over_the_top_at_300_°C_per_s": "1.5e+12", "log10_rate_constant_per_s": {"rev-vdW-DF2": [5.6, 6.7, 7.6], "r²SCAN+rVV10": [4.1, 5.5, 6.5], "optB88-vdW": [4.3, 5.7, 6.6], "RPBE": [1.0, 3.0, 4.4], "range": [4.6, 3.7, 3.2], "range_without_RPBE": [1.5, 1.2, 1.1]}}, "backward": {"rev-vdW-DF2_zero_point_change_to_the_top_eV": -0.04, "rev-vdW-DF2_prefactor_over_the_top_at_300_°C_per_s": "2.3e+12", "log10_rate_constant_per_s": {"rev-vdW-DF2": [1.3, 3.2, 4.6], "r²SCAN+rVV10": [0.3, 2.5, 3.9], "optB88-vdW": [1.3, 3.2, 4.6], "RPBE": [0.6, 2.7, 4.1], "range": [1.0, 0.7, 0.7], "range_without_RPBE": [1.0, 0.7, 0.7]}}, "from_the_gas": {"about": "Of an ideal gas that is trapped at every collision, and then either leaves or takes this step, on 15 sites a nm². It assumes a free way to where the path begins, which may be a ready hole in the layer, so the real chance may be orders of magnitude lower.", "collisions_per_site_and_s_at_10_Pa": [4800.0, 4400.0, 4000.0], "log10_chance_per_collision_if_the_way_in_is_free": {"rev-vdW-DF2": [-6.7, -6.3, -6.1], "r²SCAN+rVV10": [-7.8, -7.2, -6.8], "optB88-vdW": [-7.2, -6.8, -6.4], "RPBE": [-27.1, -23.2, -20.4], "range": [20.4, 16.9, 14.3], "range_without_RPBE": [1.1, 0.9, 0.7]}}}, "in_rev-vdW-DF2": {"apart": {"SiH2I2*": "I to 1 Ru", "I*": "I to 1 Ru", "SiH2I*": "Si to 2 Ru and 1 Si; H to 1 Ru"}, "along_the_path": {"before": {"eV_against_the_top_on_the_structures_mesh": -0.68, "parting_Si2–I5_Å": 2.48, "bonded": "Si to 2 Ru; H to 1 Ru (×2)"}, "top": {"eV_against_the_top_on_the_structures_mesh": 0.0, "parting_Si2–I5_Å": 3.1, "bonded": "Si to 2 Ru and 1 Si; H to 1 Ru (×2); I to 1 Si"}, "after": {"eV_against_the_top_on_the_structures_mesh": -0.07, "parting_Si2–I5_Å": 3.54, "bonded": "Si to 2 Ru and 1 Si; H to 1 Ru (×2); I to 1 Si"}}, "at_the_top": {"bonds_to_the_slab_Å": {"Si2–Ru(s)": [2.4, 2.46], "Si2–Si(s)": [2.41], "H3–Ru(s)": [1.73], "H4–Ru(s)": [1.77], "I5–Si(s)": [2.64]}, "own_bonds_Å": {"I1–Si2": 2.46, "Si2–H3": 1.72, "Si2–H4": 1.65, "Si2–I5": 3.1}, "bader_charge_e": -0.17, "bader_charges_e": {"I1": -0.38, "Si2": 1.41, "H3": -0.36, "H4": -0.45, "I5": -0.39}, "work_function_eV": {"the_layer_alone": 5.14, "with_it": 5.03}, "wavenumbers_cm-1": "74i 40 53 66 81 107 118 242 412 438 456 919 1134 1486 1561", "to_the_nearest_spectators_Å": ["H4–I(l) 2.76", "H3–I(l) 2.77", "I5–I(l) 3.63"]}}, "notes": ["SiH2I2* is bound differently on the clean face (Si to 2 Ru; H to 1 Ru (×2)), so the two faces' values are of unlike states.", "The clean face's top is no saddle.", "In RPBE the reactant lies above the free molecule at this structure, so barriers and rates from that state mean little there."], "doubts": ["Some of these results are doubtful; see the notes after them."], "notes_on_the_results": {"doubts": ["On PET-MAD 80 of 112 starts of SiH2I2* on the clean face broke up, so it may split as it lands. Its state is only the lowest that stayed whole.", "In rev-vdW-DF2 the minimum just after the top is shallow, and lies about 1.02 eV above the products' own states. The way on from there wasn't followed, so the barrier may be too low."]}, "run_times": ["a search for a fragment's layers with the learned potential PET-MAD (74 atoms): 927 s on 16 vCPUs (AMD EPYC).", "anneals by molecular dynamics, and relaxations with a learned potential, and not DFT (69 atoms): 64 s on one shared H100.", "relaxations with a learned potential, and not DFT (69 atoms): 2 s on one shared H100.", "rev-vdW-DF2 relaxation of a slab in our DFT code, 5 runs (69 atoms): 42 to 87 s each on 16 vCPUs (AMD EPYC).", "rev-vdW-DF2 single point on a slab in our DFT code, with a search for lower electronic states, 4 runs (69 to 74 atoms): 22 to 328 s each on 16 vCPUs (AMD EPYC, Intel Xeon).", "a search for a fragment's poses with the learned potential PET-MAD (69 atoms): 579 s on 16 vCPUs (Intel Xeon).", "a search for a step's saddles with the learned potential PET-MAD, 2 runs (69 to 74 atoms): 692 to 1,098 s each on 16 vCPUs (Intel Xeon).", "a search for a fragment's poses among spectators with the learned potential PET-MAD (74 atoms): 390 s on 16 vCPUs (Intel Xeon).", "rev-vdW-DF2 search for a saddle and its ends in our DFT code, with the learned potential PET-MAD choosing the steps (74 atoms): 424 s on 16 vCPUs (AMD EPYC).", "r²SCAN+rVV10 single point on a slab in our DFT code, with a search for lower electronic states, 2 runs (69 to 74 atoms): 140 to 149 s each on 16 vCPUs (AMD EPYC, Intel Xeon).", "optB88-vdW single point on a slab in our DFT code, with a search for lower electronic states, 2 runs (69 to 74 atoms): 42 to 55 s each on 16 vCPUs (AMD EPYC, Intel Xeon).", "RPBE single point on a slab in our DFT code, with a search for lower electronic states, 2 runs (69 to 74 atoms): 38 to 40 s each on 16 vCPUs (AMD EPYC, Intel Xeon).", "rev-vdW-DF2 force constants of an adsorbate by finite differences in our DFT code (74 atoms): 331 s on 16 vCPUs (AMD EPYC)."]}